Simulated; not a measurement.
{"defect": "a dangling bond on C, backed by three Si", "passivant": "F", "place": "1.0 Å into the 4H-SiC from interface 2, the C face, (000-1), of 4H-SiC under SiO₂", "stack": "SiO₂ on the polar faces of 4H-SiC (model 2)", "series": ["one dangling bond's passivants (at H185, a dangling bond on C, backed by three Si) in a stack of SiO₂ on the polar faces of 4H-SiC (model 2), by the passivant", "F on the dangling bonds in a stack of SiO₂ on the polar faces of 4H-SiC (model 2)"], "model": "The clean cell has 280 atoms and is 11.1 × 11.1 Å in the plane. It repeats 15 Å of 4H-SiC and 11 Å of amorphous SiO₂, with no vacuum. In the plane the 4H-SiC has r²SCAN's lattice constant (a = 3.078 Å). The film is one small, fully bonded network of about 2.3 g/cm³, which stands in for the glass. Interface 1 has 11 Si–O bonds to the film, with one C adatom on three Si. Interface 2 has six C–Si and three C–O bonds to the film. The cell is one of 48 networks that were annealed by switching bonds under a model of springs, with eight H atoms on chosen sorts of site. The learned potential PET-MAD relaxed the lowest, and r²SCAN chose among eight for a low energy, a clean gap, a small field in the channel and a usual density. The cell was aged until 47 anneals and pushes with PET-MAD proposed nothing that r²SCAN put 0.01 eV lower. r²SCAN then relaxed its atoms and its period. A real interface has many local structures, and this is only one. The disorder of so small a cell leaves a built-in field of about 0.6 V/nm in the film, in HSE06, which shifts its levels with depth.", "method": "Plane-wave PAW DFT in our DFT code, with waves that fade out about a cutoff of 510 eV and end at 561, the one k-point (¼, ¼, ¼) and 0.01 eV of Gaussian smearing. The meta-GGA r²SCAN and the screened hybrid HSE06 each relaxed all the atoms, at a fixed lattice. The learned potential PET-MAD, which knows no charge, relaxed 12 starts of the bare defect and 40 with the passivant, and proposed their forms. Rough neutral single points, and then the relaxed states' orbitals, suggested which charges could be stable with the Fermi level between about -1.6 and 4.7 eV on HSE06's scale below. No charge past ±4 was tried, nor past ±2 in a cell that differs from the clean one only by an O atom or an added H. r²SCAN relaxed the likeliest forms, and any that were built by rule, with the charge +1, 0 or −1 when bare and 0 with the passivant. In each charge that the passivated one held, it also relaxed any new form among the lowest two that another learned potential found from those forms and 32 or more distortions. For the passivated defect that search had two rounds, whose starts and forms are counted together, repeats included. The second had more and other distortions, and handed up to twice as many forms to r²SCAN. HSE06 relaxed the lowest of them, and further starts. Each charge's lowest state was then solved again with a free spin and a search for lower electronic states. A charge counts only if it stays at the defect, and its periodic images are removed by this study's own solution of Komsa and Pasquarello's model for layered dielectrics. The single points are only of the charges that HSE06 holds. So small a cell can't show a shallow level. A layer's band edges are calculated apart, in the same functional on a k-mesh, and lined up by the potential at its inner atoms. They are the bulk material's, and lack a thin layer's confinement, though a monolayer's are those of the lone sheet. A crystal's have r²SCAN's shift from spin–orbit coupling, which nothing else has, and a glass's lie in the tails of its bands. No energy has vibrations or temperature.", "known_errors": "Against 10 measured activation energies of H₂'s reaction with dangling bonds and of the H's loss, with zero-point terms, HSE06 was 0.35 eV off on average (16% of their size). That missed our marks, but beat predicting no change between like cases. The others' mean misses were: HISS 0.36 eV (17%), r²SCAN 0.39 eV (18%). At the Si and Ge of a channel, its barriers counted from H₂ in the gas were on average 0.33 eV too low (21%), and its energies to free an H atom 0.48 eV too high (18%). Some of the measured barriers count from H₂ dissolved in the oxide, which could move that first error by 0.1 eV (6%) either way. Those are all in Si, SiGe, SiC or SiO₂, and no other material's, passivant's or step's energy was checked. r²SCAN's anharmonic X–H stretches were on average 2.6% from 12 measured ones, some of them on free surfaces. That failed our check, as it did no better between like cases than predicting no change. Against 10 measured levels of dangling bonds at Si and SiC under SiO₂, HSE06 was 0.58 eV off on average (28% of the gap). That failed our check, as it did no better between like cases than predicting no change. On Si its +1/0 levels were on average 0.31 eV too low (28%), and its 0/−1 levels 0.13 eV too high (12%). On SiC those of a C adatom over a second-layer C, which may not be the measured centre, were 2.01 eV too high (62%). On the hollow site, which was tried afterwards, its +1/0 level was 0.43 eV too low (13%), and its 0/−1 level 0.92 eV too high (28%). Against 46 measured levels of main-group defects in bulk crystals, placed in the middle of such stacks' channels, HSE06 gave a value for 43, and was 0.13 eV off on average (7% of the gap). That missed our marks, but beat predicting no change between like cases. Against 24 measured levels of transition metals placed likewise, HSE06 was 0.18 eV off on average (13% of the gap). That passed our check. Against 9 measured levels in insulators, which are less surely assigned, HSE06 gave a value for 7, and was 0.54 eV off on average (8% of the insulator's calculated gap), mostly too low. That missed our marks, but beat predicting no change between like cases. Against 36 measured valence offsets at insulators, HSE06 was 0.73 eV off on average (36% of their size), mostly too low. That missed our marks, but beat predicting no change between like cases. HSE06's isotropic hyperfine couplings were a median of 22% from 9 measured ones. That missed our marks, but beat predicting no change between like cases. This stack's HSE06 barrier for holes from 4H-SiC into amorphous SiO₂, at its (0001) face, is 0.59 eV (21%) under the median of 4 laboratories' measurements, which span 1.1 eV. This stack's HSE06 barrier for electrons from the valence edge of 4H-SiC into amorphous SiO₂, at its (0001) face, is 0.77 eV (13%) under one laboratory's measurement. A 4×4 k-mesh moved r²SCAN's formation energies of seven defects by up to 0.03 eV (about 1%) in a stack on Si that is 12 Å wide, and a Si vacancy's by 0.18 eV (about 5%) in one of 11 Å. The search for forms had one round unless the method says two, and it can miss a lower one, above all in a glass. After one round, a harder search put some charge over 0.1 eV lower in r²SCAN in 18 of 70 random defects, by 0.55 eV on average (19% of those formation energies) and up to 1.3. After two, a third round did so in 8 of 50 others, by 0.47 eV on average (23% of those formation energies) and up to 1.0. A state with fewer than two unpaired electrons had our DFT code's light search for lower electronic states, and its standard one lowered none of 180 such states. In 139 defects, VASP's r²SCAN levels on the same structures differed by 0.02 eV on average (0.8% of the first layer's HSE06 gap). In 73 cases drawn at random, a wider search from another seed found a passivated form over 0.1 eV lower in r²SCAN for 21, by up to 3.44 eV (74% of its binding energy). In 69 cases, VASP's r²SCAN binding energy on the same structures differed by 0.03 eV on average (0.5%).", "notes": ["The stack was built round an H atom at this site, so a larger passivant may have less room than one that was there as the insulator grew.", "In each charge the search preferred forms in which the passivant stays as a cap on that atom. One with other bonds can be lower.", "The lone interstitial: In HSE06's charge +1 it brings the new bonds Si83–F281 and C98–C131. In HSE06's charge −1 it brings the new bonds Si76–F281, Si79–F281 and Si86–F281.", "Bare: At a level outside the gap of 4H-SiC, one of the two charges would in time give its carrier to those bands. It stays at the defect here, since this thin cell's gap is wider or its own atoms hold it.", "With the passivant: No other charge was run, as no form had an orbital at the defect that could take one in that range. This cell can't show a shallow level."], "conventions": "Edges, levels and orbitals count from each functional's own valence edge of 4H-SiC, where that layer comes nearest to the bare defect, though a lone interstitial inside that layer counts from the edge at its own place. A built-in field makes that edge vary with depth, which moves any energy that changes the charge. A binding energy is what it takes to remove the passivant, and a reaction energy is negative where passivation gives energy off. An energy at an edge or at mid-gap has the Fermi level there in 4H-SiC, and each defect in its lowest held charge. Atoms keep their numbers in the clean stack, added ones follow those, and z runs across the layers. Each near atom is at its periodic image nearest the defect, so a bond may cross the cell's edge. An IAO charge is an atom's charge in our DFT code's intrinsic atomic orbitals.", "band_edges_eV": {"HSE06": {"4H-SiC": {"valence": 0.0, "conduction": 3.13}, "amorphous SiO₂": {"valence": -2.73, "conduction": 4.74}}, "HISS": {"4H-SiC": {"valence": 0.0, "conduction": 3.67}, "amorphous SiO₂": {"valence": -3.09, "conduction": 5.46}}, "TASK": {"4H-SiC": {"valence": 0.0, "conduction": 2.96}, "amorphous SiO₂": {"valence": -2.5, "conduction": 6.0}}, "r²SCAN": {"4H-SiC": {"valence": 0.0, "conduction": 2.6}, "amorphous SiO₂": {"valence": -2.29, "conduction": 4.08}}, "G₀W₀ from HSE06, in the bulk crystal, on HSE06's scale, with no like correction to the defect's levels": {"known_error": "G₀W₀'s edges aren't shown to be better than the hybrids'. It has no vertex terms or vibrations, its gap of Si is 1.41 eV, or 26% over the 1.12 measured at room temperature, and a start from r²SCAN made seven crystals' gaps 6 to 15% narrower.", "4H-SiC": {"valence": -0.68, "conduction": 3.01}}}, "binding_energy_eV": {"against a free F atom": {"with both in charge 0": {"HSE06": 3.47, "HISS": 3.49, "r²SCAN": 3.55}, "at the valence edge": {"HSE06": 3.47, "HISS": 3.49, "r²SCAN": 3.55}, "at mid-gap": {"HSE06": 3.47, "HISS": 3.49, "r²SCAN": 3.47}, "at the conduction edge": {"HSE06": 1.92, "HISS": 1.8, "r²SCAN": 2.16}}, "against interstitial F, as found at one place 7.2 Å into the 4H-SiC": {"at the valence edge, where HSE06 gives that the charge +1": {"HSE06": 3.54, "r²SCAN": 3.79}, "at mid-gap, where HSE06 gives that the charge −1": {"HSE06": 3.83, "r²SCAN": 3.46}, "at the conduction edge, where HSE06 gives that the charge −1": {"HSE06": 0.71, "r²SCAN": 0.86}}}, "reaction_energy_at_mid-gap_eV": {"exchanging atoms with F₂ molecules": {"HSE06": -2.69, "HISS": -2.84, "r²SCAN": -2.61}, "from HF, giving off 1/2 H₂": {"HSE06": 0.21, "HISS": 0.2, "r²SCAN": 0.21}}, "effect on the gap of 4H-SiC": {"bare, it has a deep level in the gap; with the passivant, it is neutral across the gap": ["HSE06", "HISS", "r²SCAN"]}, "lowest_held_charges_as_the_Fermi_level_rises_through_that_gap": {"bare": {"HSE06": ["0", "−1"], "HISS": ["0", "−1"], "TASK": ["0", "−1"], "r²SCAN": ["0", "−1"]}, "passivated": {"HSE06": ["0"], "HISS": ["0"], "r²SCAN": ["0"]}}, "charge_transition_levels_eV": {"bare": {"+1/0": {"HSE06": -0.26, "HISS": -0.24, "TASK": -0.38}, "0/−1": {"HSE06": 1.58, "HISS": 1.99, "TASK": 1.22, "r²SCAN": 1.21}}, "passivated": "No deep level was found."}, "agreement_of_the_functionals": {"spread_of_the_binding_energy_at_mid-gap": "0.02 eV, or 1% of HSE06's binding energy", "all_give_the_reaction_with_the_elements_one_sign": true, "all_give_one_effect_on_the_gap": true}, "bare_at_mid-gap_in_HSE06": [{"charge": "0", "net_spin_moment_mu_B": 1, "atoms": [{"atom": "C2", "bonds_angstrom": {"Si16": 1.843, "Si18": 1.843, "Si28": 1.846}, "bond_angles_degrees": [114.6, 115.1, 115.6], "iao_charge": -0.84, "iao_charge_in_the_clean_stack": -1.0}], "largest_move_of_a_host_atom_angstrom": {"within 5 Å": 0.15, "beyond": 0.03}, "hirshfeld_spins": {"C2": 0.59}, "hyperfine_couplings_MHz": [{"atom": "C2", "isotope": "C-13", "isotropic": 102.7, "principal_values": [38.7, 38.7, 230.6]}, {"atom": "Si16", "isotope": "Si-29", "isotropic": 32.1, "principal_values": [31.0, 31.4, 33.9]}, {"atom": "Si18", "isotope": "Si-29", "isotropic": 31.6, "principal_values": [30.5, 30.9, 33.4]}, {"atom": "Si28", "isotope": "Si-29", "isotropic": 31.7, "principal_values": [30.8, 31.0, 33.3]}], "localised_orbitals": [{"eV": 2.04, "spin": "down", "filling": 0.0, "share_on_the_near_atoms": 0.86, "largest_shares": {"C2": 0.53}}], "included_correction_for_periodic_images_eV": 0.0}], "passivated_in_HSE06": [{"charge": "0", "net_spin_moment_mu_B": 0, "atoms": [{"atom": "F281", "bonds_angstrom": {"C2": 1.424}, "iao_charge": -0.31}, {"atom": "C2", "bonds_angstrom": {"F281": 1.424, "Si18": 1.882, "Si16": 1.883, "Si28": 1.89}, "bond_angles_degrees": [103.8, 106.1, 109.0, 111.8, 112.1, 113.5], "iao_charge": -0.52, "iao_charge_in_the_clean_stack": -1.0}], "new_bonds_angstrom": {"C2–F281": 1.42}, "largest_move_of_a_host_atom_angstrom": {"within 5 Å": 0.29, "beyond": 0.19}, "included_correction_for_periodic_images_eV": 0.0, "near_atoms_angstrom": {"C2": [-0.04, 0.0, 0.71], "F281": [0.04, 0.0, -0.71], "Si18": [1.68, 0.53, 1.26], "Si16": [-0.48, -1.76, 1.21], "Si28": [-1.36, 1.24, 1.26], "O250": [-2.09, -0.7, -1.85], "O279": [0.35, 2.29, -1.83], "O274": [1.81, -1.56, -1.87], "C4": [2.93, -0.68, 0.54], "C1": [0.84, -2.93, 0.51], "Si193": [2.88, -0.51, -1.31], "Si210": [1.86, 2.28, -1.29], "Si198": [-2.9, 0.58, -1.29], "Si203": [0.93, -2.83, -1.35], "O220": [2.48, 0.94, -1.91], "C33": [1.66, 0.51, 3.12], "C31": [-0.48, -1.73, 3.09], "C43": [-1.34, 1.23, 3.12], "Si47": [-0.05, 0.0, 3.73]}}], "run_times": ["r²SCAN relaxation in our DFT code, 27 runs (279 to 281 atoms): 42 to 497 s each on 16 vCPUs (AMD EPYC, AMD EPYC 9755, Intel Xeon, Intel Xeon 6975P-C, Intel Xeon Platinum 8488C).", "search of the defect's forms with the learned potential PET-MAD, 5 runs (279 to 281 atoms): 276 to 429 s each on 16 vCPUs (AMD EPYC, Intel Xeon).", "r²SCAN single point with a search for lower states in our DFT code, 11 runs (279 to 281 atoms): 101 to 717 s each on 16 vCPUs (AMD EPYC, Intel Xeon, Intel Xeon 6975P-C).", "r²SCAN rough single points on the proposed forms in our DFT code, 10 runs (279 to 281 atoms): 20 to 145 s each on 16 vCPUs (AMD EPYC, AMD EPYC 9755, Intel Xeon, Intel Xeon 6975P-C).", "HSE06 relaxation in our DFT code, 5 runs (280 to 281 atoms): 203 to 922 s each on 16 vCPUs (AMD EPYC, Intel Xeon).", "HSE06 single point with a search for lower states in our DFT code, 4 runs (279 to 280 atoms): 32 to 41 s each on one H200.", "HSE06 relaxation in our DFT code, 3 runs (279 atoms): 14 to 17 s each on one H200.", "HISS single point with a search for lower states in our DFT code, 4 runs (279 to 280 atoms): 49 to 70 s each on one H200.", "TASK single point with a search for lower states in our DFT code, 4 runs (279 to 280 atoms): 91 to 1,307 s each on 16 vCPUs (AMD EPYC, Intel Xeon).", "r²SCAN relaxation in our DFT code, 2 runs (280 atoms): 10 to 11 s each on one H100.", "relaxations with a learned potential, and not DFT, 8 runs (280 to 281 atoms): 8 to 15 s each on one shared H100.", "r²SCAN single point with a search for lower states in our DFT code (280 atoms): 11 s on one H100.", "HSE06 relaxation in our DFT code (280 atoms): 15 s on one H100.", "HSE06 single point with a search for lower states in our DFT code (280 atoms): 31 s on one H100.", "HISS single point with a search for lower states in our DFT code (280 atoms): 45 s on one H100.", "HSE06 single point with a search for lower states in our DFT code, 3 runs (281 atoms): 790 to 1,124 s each on 32 vCPUs (AMD EPYC 9755, Intel Xeon)."]}